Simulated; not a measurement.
{"reaction": "BiH2(NMe2) → BiH + HNMe2", "what": "Reductive elimination of H–NMe2 from (dimethylamido)dihydridobismuth, in the gas", "ligands": {"NMe2": "dimethylamido"}, "about": "Each species is calculated as one uncharged molecule in vacuum, in its lowest form found, whatever its form in a real solid, liquid or vapour. Molecules are chosen to fill series, and some have never been made.", "series": ["Reductive elimination of H–NMe2 from MH2(NMe2), in the gas", "Reductive elimination of H–X from BiH2X, in the gas"], "method": {"program": "The DFT code, in Gaussian basis sets, with all electrons and scalar relativity (X2C).", "structures": "Shapes, conformers and spins were searched with the learned potential OrbMol-v2. The lowest few of each spin were then relaxed in PBE0-D3(BJ), which also gave the harmonic vibrations. That used x2c-TZVPPall on C and H, and the energies' basis on other atoms.", "energies": "Single points on those structures, each with a search for lower electronic states, in x2c-TZVPPall (quadruple zeta from K on) with added diffuse functions, and with no counterpoise correction. Open shells are unrestricted, and so is a singlet where that lowers it. Each species has the spin that is lowest in ωB97M-V, which is the main method. ωB97M(2) is a double hybrid.", "CCSD(T)": "On restricted Hartree–Fock orbitals, in x2c-TZVPPall, plus MP2's change on going to x2c-QZVPPall with added diffuse functions. Hf to Hg instead have cc-pwCVTZ-PP and cc-pwCVQZ-PP, with core potentials. The valence is correlated, with any shells just under it, and the rest is frozen. It isn't extrapolated to a complete basis.", "thermal_terms": "An ideal gas at 1 bar, of rigid rotors with PBE0-D3(BJ)'s unscaled harmonic vibrations. The entropy of modes under about 100 cm⁻¹ is damped by Grimme's formula. Only one conformer counts, so entropies and free energies of floppy molecules are rough. All the methods share these terms, and the spin–orbit shift.", "charges_and_bond_orders": "Intrinsic charges and spin populations come from the DFT code's own form of intrinsic atomic orbitals, and bond orders are Wiberg–Mayer indices in similar orbitals.", "spin_orbit_coupling": "Its shift is that of self-consistent two-component PBE0, in a triple-zeta basis with spin–orbit core potentials on heavy atoms. A light degenerate radical has its first-order lowering instead, and a free F, Cl or Br atom has its hydride's shift plus that lowering (an atom's from the DFT code's built-in PBE atom)."}, "check_against_measurements": "This reaction counts as unchecked, as the check had too few cases like it. On 16 measured enthalpies of reductive elimination (of H2, CH4, SiH4 or a halogen, mostly from groups 13 and 14), ωB97M-V is off by a mean of 11 kJ/mol (3.7%), and passes the marks that were set beforehand.", "check_of_the_search": "Of 139 random reactions that were searched again, with 2.5 times the effort and other random starts, 0 of 263 species and 2 of 32 saddles came out over 4 kJ/mol lower. The largest fall in a barrier was 41 kJ/mol (13%). The reaction enthalpies moved by a mean of 0.1 kJ/mol (0.04%). That leaves out 1 whose repeat hadn't ended.", "doubts": ["BiH has a degenerate ground state, whose spin–orbit lowering (about 30 kJ/mol to first order) is treated only roughly, and may be missed in part or wholly. Every method shares that error."], "products_less_reactants": {"enthalpy_at_298_K_kJ_per_mol": {"ωB97M-V": -23.1, "PBE0-D3(BJ)": -18.3, "r²SCAN-D4": -19.4, "ωB97M(2)": -16.8, "CCSD(T)": -18.1}, "agreement": "The 5 values agree on its sign. They span 6 kJ/mol, or 27% of ωB97M-V's.", "its_parts_kJ_per_mol": {"ωB97M-V electronic energy": 11.5, "spin–orbit shift": -44.7, "PBE0-D3(BJ) zero-point energy": 7.4, "heating to 298 K": 2.6}, "PBE0-D3(BJ)_entropy_at_298_K_J_per_mol_K": 132, "ωB97M-V_Gibbs_energy_at_1_bar_kJ_per_mol": {"298 K": -63, "500 K": -89, "700 K": -114}, "D3(BJ)_dispersion's_part_of_PBE0's_value_kJ_per_mol": 11.2}, "barrier": {"path": "One step, in the reactant's spin, in which a hydrogen moves from the centre to the ligand, which leaves. No other mechanism was searched, and one may be faster. No saddle in the product's spin was searched, nor the crossing to it, so the real rate may be higher or lower by powers of ten.", "search": "It's the lowest found in 16 tries with the learned potential OrbMol-v2, refined in PBE0-D3(BJ). It was followed downhill to both sides in PBE0-D3(BJ) too.", "check_against_measurements": "This reaction counts as unchecked, as the check had too few cases like it. A check on 9 measured activation energies (of β-hydride elimination from alkyls of B, Al and Ga, and of the decay of SiH4, Si2H6 and GeH4) missed its marks, as only 5 gave a saddle in PBE0. With ωB97M-V added for such saddles, 9 of the same cases give one, and ωB97M-V is off by a mean of 10 kJ/mol (6.3%), and most on Si2H6, whose saddle lies under its products. Its changes between like molecules are 83% off, and too few are clear for a verdict.", "notes": ["The saddle is a singlet, and leads to products of that spin or to their complex. Reaching the triplet product needs a change of spin, and a saddle in that spin may lie lower."], "from_the_separate_reactants_to_the_saddle_without_tunnelling": {"enthalpy_at_298_K_kJ_per_mol": {"ωB97M-V": 139.4, "PBE0-D3(BJ)": 127.7, "r²SCAN-D4": 123.7, "ωB97M(2)": 134.7, "CCSD(T)": 130.2}, "agreement": "The 5 values agree on its sign. They span 16 kJ/mol, or 11% of ωB97M-V's.", "its_parts_kJ_per_mol": {"ωB97M-V electronic energy": 154.5, "spin–orbit shift": -10.6, "PBE0-D3(BJ) zero-point energy": -3.9, "heating to 298 K": -0.6}, "PBE0-D3(BJ)_entropy_at_298_K_J_per_mol_K": -3, "ωB97M-V_Gibbs_energy_at_1_bar_kJ_per_mol": {"298 K": 140, "500 K": 141, "700 K": 142}, "D3(BJ)_dispersion's_part_of_PBE0's_value_kJ_per_mol": -0.2}, "saddle_in_PBE0-D3(BJ)": {"imaginary_wavenumber_cm⁻¹": 1395, "breaking": [{"bond": "Bi–H", "length_Å": 1.862, "order": 0.73}, {"bond": "Bi–N", "length_Å": 2.288, "order": 0.84}], "forming": [{"bond": "N–H", "length_Å": 1.562, "order": 0.24}], "moving_hydrogen's_intrinsic_charge_e": 0.1, "centre's_intrinsic_charge_e": 0.23, "atoms_Å": "Bi 0.000 0.000 0.000; H -1.050 -1.420 -0.288; H 1.023 -0.555 -1.453; C -1.108 0.055 -2.989; N 0.076 0.396 -2.252; C 0.584 1.716 -2.500; H -1.976 0.672 -2.704; H -0.933 0.187 -4.064; H -1.369 -0.990 -2.816; H 0.814 1.841 -3.565; H -0.122 2.511 -2.207; H 1.512 1.871 -1.942"}}, "rates": {"method": "Transition-state theory for this one path, with no tunnelling or recrossing. It's capped where the step or its reverse would outrun the collisions of hard spheres 5 Å across. No saddle in the product's spin was searched, nor the crossing to it, so the real rate may be higher or lower by powers of ten. It's the forward rate alone, in the high-pressure limit, so a small molecule at a reactor's pressure can be far slower, and a surface far faster. The rates aren't checked against measurements, and an error of 10 kJ/mol changes one 8-fold at 300 °C. The methods share their entropies, whose error can be tenfold too, and isn't in the spread.", "200 °C": {"log10_of_the_rate_per_s": {"ωB97M-V": -2.6, "PBE0-D3(BJ)": -1.3, "r²SCAN-D4": -0.8, "ωB97M(2)": -2.1, "CCSD(T)": -1.6}, "spread_across_methods_in_powers_of_ten": 1.7, "in_ωB97M-V": {"set_by": "the saddle", "ΔH_kJ_per_mol": 138, "log10_of_the_prefactor_of_exp(−ΔH/RT)_per_s": 12.7}}, "300 °C": {"log10_of_the_rate_per_s": {"ωB97M-V": 0.2, "PBE0-D3(BJ)": 1.2, "r²SCAN-D4": 1.6, "ωB97M(2)": 0.6, "CCSD(T)": 1.0}, "spread_across_methods_in_powers_of_ten": 1.4, "in_ωB97M-V": {"set_by": "the saddle", "ΔH_kJ_per_mol": 138, "log10_of_the_prefactor_of_exp(−ΔH/RT)_per_s": 12.7}}, "400 °C": {"log10_of_the_rate_per_s": {"ωB97M-V": 2.1, "PBE0-D3(BJ)": 3.0, "r²SCAN-D4": 3.3, "ωB97M(2)": 2.5, "CCSD(T)": 2.8}, "spread_across_methods_in_powers_of_ten": 1.2, "in_ωB97M-V": {"set_by": "the saddle", "ΔH_kJ_per_mol": 137, "log10_of_the_prefactor_of_exp(−ΔH/RT)_per_s": 12.8}}}, "species": [{"species": "BiH2(NMe2)", "name": "(dimethylamido)dihydridobismuth", "formula": "C2H8BiN", "spin": "singlet", "starts_relaxed": {"by the learned potential": 24, "by DFT, until clearly higher": 2}, "in_PBE0-D3(BJ)": {"bonds_to_the_centre": [{"ligand": "H", "count": 1, "distances_Å": {"Bi–H": 1.809}, "bond_order": 0.93, "relaxed_force_constant_N_per_m": 178, "ligand's_intrinsic_charge_e": -0.14}, {"ligand": "H", "count": 1, "distances_Å": {"Bi–H": 1.789}, "bond_order": 0.97, "relaxed_force_constant_N_per_m": 196, "ligand's_intrinsic_charge_e": -0.11}, {"ligand": "NMe2", "count": 1, "distances_Å": {"Bi–N": 2.143}, "bond_order": 0.86, "relaxed_force_constant_N_per_m": 212, "ligand's_intrinsic_charge_e": -0.33}], "angles_degrees": {"H–Bi–H": [90], "H–Bi–N": [92, 96]}, "centre's_charge_e": {"intrinsic": 0.58, "Bader": 1.06}, "dipole_moment_D": 0.9, "highest_filled_level_eV": -6.15, "orbital_gap_eV": 5.36, "zero_point_energy_kJ_per_mol": 246.4, "entropy_at_298_K_J_per_mol_K": 354, "strongest_harmonic_infrared_bands_[cm⁻¹,km/mol]": [[972, 61], [1745, 260], [1822, 232], [2942, 182], [3023, 108]], "atoms_Å": "Bi 0.000 0.000 0.000; H -1.733 0.188 0.484; H -0.360 -1.646 -0.601; C -1.395 0.400 -2.690; N -0.235 0.847 -1.955; C -0.145 2.290 -1.944; H -2.349 0.747 -2.259; H -1.343 0.778 -3.719; H -1.422 -0.689 -2.735; H -0.038 2.659 -2.971; H -1.030 2.789 -1.512; H 0.735 2.620 -1.387"}}, {"species": "BiH", "name": "bismuth monohydride", "formula": "HBi", "spin": "triplet", "⟨S²⟩_in_ωB97M-V": 2.005, "spins_tried": ["singlet", "triplet"], "starts_relaxed": {"by the learned potential": 18, "by DFT, until clearly higher": 2}, "in_PBE0-D3(BJ)": {"bonds_to_the_centre": [{"ligand": "H", "count": 1, "distances_Å": {"Bi–H": 1.792}, "bond_order": 0.99, "relaxed_force_constant_N_per_m": 194, "ligand's_intrinsic_charge_e": -0.09}], "centre's_charge_e": {"intrinsic": 0.09, "Bader": 0.29}, "centre's_intrinsic_spin_population": 2.06, "dipole_moment_D": 0.66, "highest_filled_level_eV": -6.15, "orbital_gap_eV": 3.42, "zero_point_energy_kJ_per_mol": 10.8, "entropy_at_298_K_J_per_mol_K": 214, "strongest_harmonic_infrared_bands_[cm⁻¹,km/mol]": [[1811, 232]], "atoms_Å": "Bi 0.000 0.000 0.000; H -0.210 0.771 1.604"}}, {"species": "HNMe2", "name": "dimethylamine", "formula": "C2H7N", "smiles": "CNC", "spin": "singlet"}], "run_times": ["search over shapes, conformers and spins, with the learned potential OrbMol-v2, 3 runs (2 to 12 atoms): 14 to 38 s each on 4 vCPUs (AMD EPYC).", "PBE0-D3(BJ) relaxations and vibrations, in the DFT code, 3 runs (2 to 12 atoms): 17 to 196 s each on 4 vCPUs (AMD EPYC).", "single points in four functionals, with PBE0's charges and bond orders, in the DFT code, 4 runs (2 to 12 atoms): 19 to 194 s each on 4 vCPUs (AMD EPYC).", "PBE0 single points without and with spin–orbit coupling, in the DFT code, 4 runs (2 to 12 atoms): 4 to 15 s each on 4 vCPUs (AMD EPYC).", "CCSD(T) in a triple-zeta basis, and MP2 in a quadruple-zeta one, in the DFT code, 2 runs (12 atoms): 44 to 64 s each on 16 vCPUs (AMD EPYC).", "CCSD(T) in a triple-zeta basis, and MP2 in a quadruple-zeta one, in the DFT code (2 atoms): 8 s on 4 vCPUs (AMD EPYC).", "CCSD(T) in a triple-zeta basis, and MP2 in a quadruple-zeta one, in the DFT code (10 atoms): 11 s on 8 vCPUs (AMD EPYC).", "search for the saddle point, with the learned potential OrbMol-v2 (12 atoms): 98 s on 4 vCPUs (AMD EPYC).", "PBE0-D3(BJ) saddle search and vibrations, in the DFT code (12 atoms): 450 s on 4 vCPUs (AMD EPYC)."]}